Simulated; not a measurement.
{"formula": "SrIrPd2Ga4", "space_group": "R-3m", "property": "electric field gradients and quadrupole couplings", "method": {"name": "r²SCAN", "program": "dft", "known_error": "In our tests on 74 crystals, 83 quadrupole couplings of various elements lay typically 10% from the measured ones, and within 25% four times in five, though small ones can be far off."}, "notes": ["Spin–orbit coupling is left out, which can move the gradients at and beside Ir. In our tests it moved some heavy elements' by next to nothing, and Bi's in Bi₂Se₃ by over half."], "caution": "Some of these results are doubtful; see the notes after them.", "values": {"sites": null}, "structure": {"cell": {"a": 4.25, "c": 28.352}, "sites": [["Sr", "3a", 0, 0, 0], ["Ir", "3b", 0, 0, 0.5], ["Pd", "6c", 0, 0, 0.2304], ["Ga", "6c", 0, 0, 0.1355], ["Ga", "6c", 0, 0, 0.4072]], "relaxed_in": "r²SCAN", "starting_structure": "a calculated one from the Alexandria database"}, "ground_state": {"method": "r²SCAN", "program": "dft", "energy_above_hull_meV_per_atom": 100, "magnetic_order": "none"}, "notes_on_the_results": {"notes": ["The gradients are for atoms at rest. Vzz is the tensor's principal value of largest size, in 10²¹ V/m², and η its asymmetry. C_Q is the size of eQVzz/h, for ¹⁹¹Ir, which has spin 3/2 and Q = +816 mb (Stone, IAEA, INDC(NDS)-0833, 2021). A site's number counts its element's sites in the structure's order. None is given as a value, since a gradient at Ir didn't settle.", "The gradient at Ir didn't settle, since its Vzz of about −2.64 changes by 1.15 on a coarser mesh of k-points.", "Vzz at other sites: Sr +1.04, Pd −2.03, Ga1 +8.27, Ga2 −5.16.", "At another element's site that isn't called unsure, a coarser mesh of k-points may change the gradient by up to a quarter, or by 0.04 × 10²¹ V/m² where it is small."]}, "run_times": {"this_property": ["r²SCAN single point with electric field gradients (8 atoms, 3,267 k-points, 800 eV cutoff): 70 s on 16 vCPUs (AMD EPYC).", "r²SCAN single point with electric field gradients (8 atoms, 1,350 k-points, 800 eV cutoff): 1.7 min on 4 vCPUs (AMD EPYC).", "Together these used 25 vCPU-minutes."]}}